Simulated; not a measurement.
{"formula": "Ba2ZnF6", "space_group": "I4/mmm", "property": "surface energy and band edges", "of": {"face": "(1 0 1)", "termination": "half a plane of F, with Ba at 0.60 Å beneath it as cut"}, "method": {"name": "r²SCAN on a slab, with HSE06 for the band edges that are marked so", "program": "dft", "known_error": "In our tests on ten faces, ionisation energies were on average 0.4 eV off in HSE06 and 0.8 in r²SCAN, and up to 1.1 and 1.7 too low (MgO), and seven faces' affinities 0.3 and 0.4 eV off on average, and up to 0.9 and 1.2; the surface energy is untested."}, "notes": ["The band edges are the crystal's own, and leave out the face's states in the gap.", "The cut leaves half of one plane on each side, and a face that ends in a whole plane can have very different values.", "The cut breaks 29.4 Ba–F (2.60 to 3.16 Å) and 2.9 Zn–F (2.06 Å) bonds per nm², for the two new faces together.", "The slab is bare and stoichiometric. A learned potential (PET-OMat) chose its cut and starting positions, from which r²SCAN relaxed it, with its middle held. A reconstruction may have been missed.", "The remaining notes are on the crystal's structure and ground state.", "The gap of a halide in r²SCAN is typically 25 to 35% too narrow, by our tests."], "caution": "Some of these results are doubtful; see the notes after them.", "structure": {"cell": {"a": 4.122, "c": 15.965}, "sites": [["Ba", "4e", 0, 0, 0.3496], ["Zn", "2a", 0, 0, 0], ["F", "4c", 0, 0.5, 0], ["F", "4d", 0, 0.5, 0.25], ["F", "4e", 0, 0, 0.1212]], "relaxed_in": "r²SCAN", "starting_structure": "a calculated one from the Materials Project", "slab": {"atoms": 90, "thickness_A": 20.0, "surface_cell": {"a": 8.24, "b": 8.5, "gamma": 104.0}}}, "values": {"surface_energy_J_per_m2": null, "ionisation_energy_eV": 7.08, "electron_affinity_eV": 1.37, "ionisation_energy_hse06_eV": 8.38, "electron_affinity_hse06_eV": 1.04, "gap_at_face_eV": 5.48, "empty_surface_states_below_conduction_bottom_eV": 0.23, "tensile_surface_stress_averaged_over_directions_N_per_m": 0.0, "outer_atoms_move_out_from_slab_middle_A": {"F": -0.15}}, "ground_state": {"method": "r²SCAN", "program": "dft", "energy_above_hull_meV_per_atom": 4, "magnetic_order": "none"}, "notes_on_the_results": {"notes": ["Relaxed in a learned potential, the crystal would itself distort in this face's cell. That may have lowered the surface energy by up to 0.06 J/m², so it isn't given as a value. The slab's free planes may have distorted too, so its other values are less sure.", "Relaxing moves F atoms by up to 2.3 Å, so the values are of a face that has rearranged, and may no longer end as it was cut.", "The surface stress isn't converged with thickness: a thinner slab gives 0.2 N/m."]}, "run_times": {"this_property": ["The learned potential PET-OMat, first guess at the structure, which DFT may not use (9 atoms): 11 s on 4 vCPUs (AMD EPYC).", "The learned potential PET-OMat, screening and relaxations of candidate slabs, 3 runs (at most 128 atoms): from 72 s (1 face) to 5.7 min (13 faces) on 16 vCPUs, summing to 8.8 min.", "r²SCAN relaxation in a fixed cell, 6 runs (cell with vacuum): from 32 s (54 atoms, 4 k-points, 6 steps) to 90 s (90 atoms, 4 k-points, 10 steps) on 16 vCPUs, summing to 5.7 min.", "r²SCAN single point, 9 runs (cell with vacuum): from 17 s (54 atoms, 4 k-points) to 54 s (81 atoms, 8 k-points) on 16 vCPUs (AMD EPYC), summing to 4.5 min.", "r²SCAN single point, 3 runs: from 14 s (18 atoms, 40 k-points) to 21 s (18 atoms, 63 k-points) on 4 vCPUs (AMD EPYC), summing to 55 s.", "r²SCAN single point with band energies, 3 runs (cell with vacuum): from 1.8 min (90 atoms, 9 k-points, bands at 20 k-points) to 3.2 min (81 atoms, 8 k-points, bands at 18 k-points) on 16 vCPUs (AMD EPYC), summing to 6.9 min.", "r²SCAN single point with band energies (9 atoms, 75 k-points, bands at 1 k-point): 7 s on 4 vCPUs (AMD EPYC).", "HSE06 single point with band energies (9 atoms, 75 k-points, bands at 1 k-point): 11 s on 16 vCPUs (AMD EPYC).", "HSE06 single point, 3 runs (cell with vacuum): from 27 min (72 atoms, 3 k-points) to 1.9 h (54 atoms, 6 k-points) on 16 vCPUs (AMD EPYC), summing to 3.5 h.", "Together these used 64 vCPU-hours.", "These runs were for 3 cuts of its faces together."]}}